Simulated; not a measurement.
{"title": "On CoCl₂(10-14), one Co atom takes 2 dmae in exchange for the surface's halide", "sort": "ligand exchange", "process": "A model of a step in thermal atomic layer etching. Materials and reagents are varied systematically, so this pair needn't be a known or workable etch.", "surface": "CoCl₂(10-14). The reacting atom is one of the top Co atoms, chosen for its low coordination. It starts with 5 Cl as neighbours, of which no Cl is terminal.", "notation": "Each energy is that of its equation's right side less the left, so it's negative where energy is released. What isn't in square brackets is a gas. dmae is 2-dimethylaminoethoxide.", "series": [{"series": "On chlorides, heavier halides and chlorinated surfaces, a metal atom takes 2 dmae in exchange for the surface's halide", "what_changes": "the surface", "here": "CoCl₂(10-14)"}, {"series": "On the (10-14) face of a dichloride of the CdCl₂ type, a metal atom takes 2 dmae in exchange for the surface's halide", "what_changes": "the compound", "here": "CoCl₂"}, {"series": "On CoCl₂(10-14), one Co atom takes 2 of an anionic ligand in exchange for the surface's halide", "what_changes": "the ligand", "here": "dmae"}, {"series": "On CoCl₂(10-14), one Co atom takes one dmae after another", "what_changes": "their number", "here": 2}, {"series": "On chlorides, heavier halides and chlorinated surfaces, a metal atom takes as many dmae as its valence", "what_changes": "the surface", "here": "CoCl₂(10-14)"}], "method": {"slab": "The slab was cut from the crystal, at r²SCAN+rVV10's lattice, as a stoichiometric and nonpolar one whose ending the learned potential PET-MAD chose. Both its sides were relaxed in r²SCAN+rVV10 before its lowest atoms were held. Its ions start in high spin, all parallel. The searches for lower electronic states keep that order, and no Hubbard U is used. For this record DFT relaxed all but the 18 held atoms of the slab's 72 (Co₂₄Cl₄₈), in a periodic cell of 12.70 by 12.70 Å at 67° (1.49 nm²) that is 27.5 Å high.", "dft": "Plane-wave PAW DFT in our DFT code, with a cutoff of 570 eV (around which the plane waves fade out), the Γ point alone, Gaussian smearing of 0.02 eV and a dipole correction. Each gas is one molecule in a box, at the same cutoff. Structures were converged on r²SCAN+rVV10's own forces, to 0.03 eV/Å unless a doubt says otherwise, by our optimiser, in which a learned potential only chooses the next point. Each energy is then a single point with a search for lower electronic states, magnetic ones included. The values in HSE06-D3(BJ), rev-vdW-DF2, RPBE and ωB97M-V are such single points on r²SCAN+rVV10's structures, and not those methods' own minima or saddles. RPBE has no dispersion term, so can put a state that dispersion binds, as it does a large adsorbed molecule, far too high.", "search": "Each changed surface was searched with the potential PET-MAD-S 1.6, learned from r²SCAN without spin, with D3(BJ) added, in 288 to 576 relaxations from random starts, short hot dynamics, ligands placed anew and hops of anions. That potential was shown Mg in place of Co, and Zn for the reacting atom, and in a second search Co itself there, for low spin. The lowest forms were then annealed and ranked again by a second learned potential, for further starts. Only forms in which every ligand is whole and bonded to the reacting atom, and no other metal atom has moved by over 1.6 Å, were counted. Those counts include a deeper search, from new starts and with more moves of anions, for the surface with 2 dmae on its Co atom and 2 Cl fewer and the surface without its Co atom and 2 Cl. The vacancy was also searched without the limit on moves, which gained 0.1 eV at most. Molecules' shapes and spins were searched with the learned potential OrbMol-v2. DFT relaxed the lowest one or few of each, and its own lowest is given. A lower form may exist.", "crystal": "The bulk crystal is CoCl₂ in the space group R-3m, relaxed in r²SCAN+rVV10, with a 7×7×7 mesh of k-points. It starts as a ferromagnet, and its largest moment in μB ends at 2.7 in HSE06-D3(BJ), 2.5 in RPBE, 2.5 in rev-vdW-DF2, 2.6 in r²SCAN+rVV10 and 2.7 in ωB97M-V."}, "known_errors": ["This sort missed our check against the temperatures at which chlorosilanes and TiCl₄ begin to etch fluoride powders, which tests only an order. Over 17 cases, the energy of an atom's whole removal from one flat face in r²SCAN+rVV10 put 28 of 38 like pairs (74%) in the measured order, where the mark was 75% and chance gives 50%. Those cases rest on seven slabs, and no other ligand or sort of surface was tested.", "A search with twice the effort and another seed led DFT to a form of one of the changed surfaces over 0.1 eV lower in 11 of 46 repeated cases (by up to 1.33 eV). Those repeats were made without any deeper search. On halides, slabs with 1.5 to 2.1 times the atoms changed 12 cases' energies by 0.076 eV on average (2.1% of their mean size), and by at most 0.22. VASP, on the same structures and where it found the same total moments, changed 26 cases' energies by 0.035 eV on average (1.3% of their mean size), and by at most 0.18. A finer k-mesh changed 24 cases' energies by 0.007 eV on average (0.2% of their mean size), and by at most 0.08.", "With two or more ligands on the atom, one search alone can miss a far lower form. ", "Molecules and crystals passed our check of the changes between like cases, against measured or tabulated enthalpies, which include the vibrations that these energies lack. r²SCAN+rVV10's mean errors, with their shares of the enthalpies' mean size, were 0.17 eV (5%) for 19 sublimations of halides, 0.10 eV (9%) for 13 gaseous dimers and adducts, 0.31 eV (33%) for 9 gas reactions that each exchange two to four F for Cl (half of it from InF₃ alone) and 0.33 eV (35%) for 4 reactions that form gaseous acetylacetonates. In the first two groups its values mostly lie above the enthalpies. On r²SCAN+rVV10's structures the four shares were 4, 8, 50 and 52% in HSE06-D3(BJ); 11, 10, 39 and 46% in rev-vdW-DF2; 43, 42, 41 and 53% in RPBE; 4, 5, 35 and 24% in ωB97M-V.", "Energies are electronic ones, extrapolated to no smearing, with no zero-point, thermal or entropy terms and no spin–orbit coupling. They hold for this slab and coverage, and the slab's size wasn't varied for this case.", "These are differences between minima. No barrier was calculated, nor any decomposition of the ligands, and each gas is the one written molecule, though some would condense or form larger ones."], "values": [{"quantity": "energy to take up the last ligand from its acid", "definition": "[the surface with 1 dmae on its Co atom and 1 Cl fewer] + Hdmae → [the surface with 2 dmae on its Co atom and 2 Cl fewer] + HCl", "eV": {"r²SCAN+rVV10": -0.28, "HSE06-D3(BJ)": -0.12, "rev-vdW-DF2": -0.24, "RPBE": 0.56, "ωB97M-V": -0.36}, "agreement": "The 4 methods with dispersion agree on the sign, and span 0.24 eV, or 86% of r²SCAN+rVV10's value. RPBE, without dispersion, has the opposite sign to r²SCAN+rVV10."}, {"quantity": "energy for the atom to leave with its ligands", "definition": "[the surface with 2 dmae on its Co atom and 2 Cl fewer] → [the surface without its Co atom and 2 Cl] + Co(dmae)₂", "eV": {"r²SCAN+rVV10": 3.34, "HSE06-D3(BJ)": 3.84, "rev-vdW-DF2": 2.16, "RPBE": 0.26, "ωB97M-V": 4.21}, "agreement": "The 4 methods with dispersion agree on the sign, and span 2.05 eV, or 61% of r²SCAN+rVV10's value. RPBE, without dispersion, has the same sign as r²SCAN+rVV10."}, {"quantity": "energy for the atom to leave as its plain halide", "definition": "[the starting surface] → [the surface without its Co atom and 2 Cl] + CoCl₂", "eV": {"r²SCAN+rVV10": 2.85, "HSE06-D3(BJ)": 3.03, "rev-vdW-DF2": 2.12, "RPBE": 0.88, "ωB97M-V": 3.11}, "agreement": "The 4 methods with dispersion agree on the sign, and span 0.99 eV, or 35% of r²SCAN+rVV10's value. RPBE, without dispersion, has the same sign as r²SCAN+rVV10."}, {"quantity": "energy of the whole removal from this site", "definition": "[the starting surface] + 2 Hdmae → [the surface without its Co atom and 2 Cl] + Co(dmae)₂ + 2 HCl", "eV": {"r²SCAN+rVV10": 2.49, "HSE06-D3(BJ)": 3.32, "rev-vdW-DF2": 1.47, "RPBE": 1.24, "ωB97M-V": 3.16}, "agreement": "The 4 methods with dispersion agree on the sign, and span 1.85 eV, or 74% of r²SCAN+rVV10's value. RPBE, without dispersion, has the same sign as r²SCAN+rVV10."}, {"quantity": "energy of the whole removal from the bulk crystal", "definition": "[one Co atom's share of the bulk crystal] + 2 Hdmae → Co(dmae)₂ + 2 HCl", "eV": {"r²SCAN+rVV10": 1.94, "HSE06-D3(BJ)": 2.65, "rev-vdW-DF2": 1.24, "RPBE": 1.13, "ωB97M-V": 2.43}, "agreement": "The 4 methods with dispersion agree on the sign, and span 1.41 eV, or 73% of r²SCAN+rVV10's value. RPBE, without dispersion, has the same sign as r²SCAN+rVV10."}], "notes": ["With 2 dmae, a form with a ligand on a neighbouring atom may lie lower.", "HSE06-D3(BJ)'s values are less sure, since the program warned of the starting surface, the surface with 1 dmae on its Co atom and 1 Cl fewer, the surface with 2 dmae on its Co atom and 2 Cl fewer and the surface without its Co atom and 2 Cl (dispersion reference change).", "D3's coefficients for Co switch near these structures, by a step of about 0.05 eV for each such atom, so HSE06-D3(BJ)'s values, and any that build on them, are less sure."], "states": {"about": "All of these are r²SCAN+rVV10's, unless a key names another method. An atom's number is its place in the cell, and a bonded neighbour is any atom within about 1.3 times the sum of the covalent radii. Atoms' moments are Hirshfeld's. A slab's gap and edges are those of the whole thin slab at its k-points, surface states and underside included, so they aren't the material's own. Where a molecule has no bound empty level, its LUMO is a state of its box. The dipole is the whole cell's, and is positive where its positive end is on top. Numbers differ from state to state. Positions are those of the reacting atom, its ligands and their bonded neighbours, or of the atoms around a vacancy, with the vacuum along +z.", "each": [{"state": "the starting surface", "formula": "Co₂₄Cl₄₈", "bonded_neighbours_Å": {"Co15": "Cl63 2.32, Cl62 2.32, Cl44 2.35, Cl60 2.49, Cl45 2.49"}, "bonds_that_tie_it_to_the_surface_Å": {"Co15": [2.32, 2.32, 2.35, 2.49, 2.49]}, "bader_charges_e": {"Co15": 1.21}, "moments_muB": {"cell": 72.0, "Co15": 2.64, "sizes on the other Co": "2.62 to 2.64"}, "gap_eV": {"r²SCAN+rVV10": 1.56, "HSE06-D3(BJ)": 3.9}, "band_edges_from_the_vacuum_eV": {"r²SCAN+rVV10": {"highest_filled": -6.66, "lowest_empty": -5.1}, "HSE06-D3(BJ)": {"highest_filled": -7.62, "lowest_empty": -3.72}}, "dipole_e_Å": 0.01, "positions_Å": "Co15 14.56 9.95 13.64; Cl44 14.70 9.74 11.30; Cl45 14.06 7.51 13.74; Cl60 17.00 9.46 13.74; Cl62 15.25 12.11 14.14; Cl63 12.31 10.15 14.15"}, {"state": "the surface with 1 dmae on its Co atom and 1 Cl fewer", "formula": "Co₂₄C₄H₁₀NOCl₄₇", "other_starts_relaxed_by_dft_lie_higher_by_eV": [0.0, 0.0, 0.0, 0.0, 0.01, 0.12, 0.18], "bonded_neighbours_Å": {"Co15": "O72 2.14, Cl62 2.29, Cl44 2.33, Cl61 2.35, Cl59 2.50"}, "bonds_that_tie_it_to_the_surface_Å": {"Co15": [2.29, 2.33, 2.35, 2.5]}, "ligands'_bonds_to_metal_atoms_Å": ["dmae: O72–Co7 2.06, O72–Co15 2.14, O72–Co17 2.16, N75–Co17 2.18"], "rise_from_its_starting_place_Å": -0.14, "bader_charges_e": {"Co15": 1.23, "O72": -1.19, "N75": -1.05, "sum over the ligands": -0.52}, "moments_muB": {"cell": 72.0, "Co15": 2.64, "O72": 0.16, "sizes on the other Co": "2.62 to 2.64"}, "gap_eV": {"r²SCAN+rVV10": 1.29, "HSE06-D3(BJ)": 3.85}, "dipole_e_Å": 0.7}, {"state": "the surface with 2 dmae on its Co atom and 2 Cl fewer", "formula": "Co₂₄C₈H₂₀N₂O₂Cl₄₆", "other_starts_relaxed_by_dft_lie_higher_by_eV": [0.06, 0.11, 0.45, 0.67, 0.67], "bonded_neighbours_Å": {"Co15": "O87 1.96, O71 2.16, Cl61 2.30, Cl44 2.32, Cl59 2.56"}, "bonds_that_tie_it_to_the_surface_Å": {"Co15": [2.3, 2.32, 2.56]}, "ligands'_bonds_to_metal_atoms_Å": ["dmae: O71–Co7 2.07, O71–Co15 2.16, O71–Co17 2.15, N74–Co17 2.20", "dmae: O87–Co10 2.01, O87–Co15 1.96, N90–Co10 2.23"], "rise_from_its_starting_place_Å": -0.17, "bader_charges_e": {"Co15": 1.26, "O71": -1.19, "N74": -1.04, "O87": -1.15, "N90": -1.04, "sum over the ligands": -1.07}, "moments_muB": {"cell": 72.0, "Co15": 2.63, "O87": 0.18, "sizes on the other Co": "2.61 to 2.64"}, "gap_eV": {"r²SCAN+rVV10": 1.32, "HSE06-D3(BJ)": 3.79}, "band_edges_from_the_vacuum_eV": {"r²SCAN+rVV10": {"highest_filled": -4.9, "lowest_empty": -3.58}, "HSE06-D3(BJ)": {"highest_filled": -6.04, "lowest_empty": -2.25}}, "dipole_e_Å": 1.29, "positions_Å": "Co7 14.13 7.44 11.35; Co10 17.41 11.69 13.89; Co15 14.56 9.96 13.46; Co17 11.91 7.89 13.91; Cl44 14.75 9.80 11.16; Cl59 17.01 9.24 13.68; Cl61 12.35 10.25 14.04; O71 13.99 7.87 13.37; C72 14.60 6.97 14.28; C73 14.24 7.43 15.68; N74 12.77 7.36 15.87; C75 12.42 6.03 16.39; C76 12.33 8.36 16.86; H77 15.68 6.95 14.16; H78 14.23 5.95 14.10; H79 14.55 8.47 15.79; H80 14.75 6.84 16.45; H81 12.83 5.90 17.40; H82 12.82 5.25 15.74; H83 11.33 5.92 16.43; H84 12.80 8.17 17.83; H85 12.57 9.36 16.52; H86 11.24 8.29 16.98; O87 15.41 11.65 13.98; C88 15.02 12.26 15.20; C89 15.76 11.55 16.32; N90 17.22 11.65 16.11; C91 17.73 12.86 16.78; C92 17.91 10.48 16.70; H93 13.94 12.19 15.34; H94 15.29 13.32 15.16; H95 15.49 10.49 16.29; H96 15.48 11.94 17.31; H97 17.19 13.73 16.43; H98 18.78 12.99 16.55; H99 17.61 12.76 17.87; H100 17.72 10.43 17.78; H101 17.56 9.57 16.23; H102 18.98 10.58 16.53"}, {"state": "Hdmae", "formula": "C₄H₁₁NO", "bonded_neighbours_Å": {"H1": "O2 0.97"}, "bader_charges_e": {"H1": 0.57, "O2": -1.14, "N5": -1.05}}, {"state": "HCl", "formula": "HCl", "bonded_neighbours_Å": {"H1": "Cl2 1.28"}, "bader_charges_e": {"H1": 0.29, "Cl2": -0.29}}, {"state": "the surface without its Co atom and 2 Cl", "formula": "Co₂₃Cl₄₆", "other_starts_relaxed_by_dft_lie_higher_by_eV": [0.93], "bonded_neighbours_Å": {"Cl43": "Co7 2.34, Co23 2.34", "Cl59": "Co10 2.22, Co23 2.44", "Cl60": "Co16 2.22, Co7 2.44", "Co23": "Cl43 2.34, Cl53 2.43, Cl59 2.44, Cl56 2.50, Cl50 2.50, Cl48 2.52", "Co7": "Cl43 2.34, Cl53 2.43, Cl60 2.44, Cl45 2.50, Cl32 2.51, Cl30 2.52", "Co10": "Cl59 2.22, Cl58 2.27, Cl57 2.29, Cl56 2.29", "Co16": "Cl60 2.22, Cl61 2.27, Cl47 2.29, Cl45 2.29"}, "moments_muB": {"cell": 69.0, "sizes on the other Co": "2.60 to 2.64"}, "gap_eV": {"r²SCAN+rVV10": 1.39, "HSE06-D3(BJ)": 3.7}, "dipole_e_Å": 0.09, "positions_Å": "Co7 14.15 7.48 11.44; Co10 18.08 11.65 13.58; Co16 11.62 7.37 13.58; Co23 16.99 9.37 11.44; Cl43 14.69 9.75 11.33; Cl59 17.01 9.72 13.85; Cl60 13.81 7.60 13.85"}, {"state": "Co(dmae)₂", "formula": "CoC₈H₂₀N₂O₂", "other_starts_relaxed_by_dft_lie_higher_by_eV": [0.48, 0.49], "bonded_neighbours_Å": {"Co1": "O2 1.82, O18 1.82, N5 1.96, N21 1.96"}, "bader_charges_e": {"Co1": 1.02, "O2": -1.14, "N5": -1.01, "O18": -1.14, "N21": -1.01}, "moments_muB": {"molecule": 1.0, "Co1": 0.93}, "homo_lumo_gap_eV": {"r²SCAN+rVV10": 2.6, "HSE06-D3(BJ)": 4.27}, "positions_Å": "Co1 9.97 9.01 9.13; O2 10.91 9.02 10.69; C3 12.21 8.52 10.57; C4 12.70 8.78 9.16; N5 11.61 8.42 8.22; C6 11.81 9.05 6.91; C7 11.53 6.96 8.04; H8 12.25 7.44 10.80; H9 12.88 9.02 11.29; H10 13.63 8.25 8.91; H11 12.87 9.86 9.04; H12 10.97 8.81 6.27; H13 11.86 10.13 7.04; H14 12.75 8.70 6.46; H15 10.67 6.74 7.41; H16 12.45 6.57 7.58; H17 11.39 6.48 9.01; O18 9.00 8.81 7.60; C19 7.63 9.00 7.78; C20 7.42 9.97 8.94; N21 8.33 9.56 10.04; C22 8.53 10.67 10.99; C23 7.80 8.40 10.77; H24 7.11 8.05 7.99; H25 7.16 9.42 6.88; H26 6.38 10.02 9.29; H27 7.73 10.97 8.62; H28 9.25 10.36 11.74; H29 8.93 11.53 10.45; H30 7.58 10.95 11.46; H31 8.54 8.10 11.51; H32 6.85 8.65 11.26; H33 7.63 7.58 10.08"}, {"state": "CoCl₂", "formula": "CoCl₂", "bonded_neighbours_Å": {"Co1": "Cl2 2.06, Cl3 2.06"}, "bader_charges_e": {"Co1": 1.06, "Cl3": -0.53}, "moments_muB": {"molecule": 3.0, "Co1": 2.58, "Cl2": 0.21, "Cl3": 0.21}}]}, "run_times": ["r²SCAN+rVV10 relaxation in our DFT code, with the learned potential PET-MAD choosing the steps, 19 runs (69 to 102 atoms): 333 to 2,527 s each on 16 vCPUs (AMD EPYC, AMD EPYC 9755, Intel Xeon 6975P-C).", "r²SCAN+rVV10 single point in our DFT code, with a search for lower electronic states, 19 runs (69 to 102 atoms): 234 to 1,917 s each on 16 vCPUs (AMD EPYC, AMD EPYC 9755, Intel Xeon 6975P-C).", "search for low forms with the learned potential PET-MAD and D3(BJ), 9 runs (69 to 102 atoms): 758 to 2,155 s each on 16 vCPUs (AMD EPYC, Intel Xeon).", "search for low forms with the learned potential PET-MAD and D3(BJ) (72 atoms): 906 s on 32 vCPUs (Intel Xeon).", "rev-vdW-DF2 single point in our DFT code, with a search for lower electronic states, 5 runs (69 to 102 atoms): 100 to 535 s each on 16 vCPUs (AMD EPYC, AMD EPYC 9755).", "RPBE single point in our DFT code, with a search for lower electronic states, 5 runs (69 to 102 atoms): 73 to 510 s each on 16 vCPUs (AMD EPYC, Intel Xeon Platinum 8488C).", "HSE06-D3(BJ) single point in our DFT code, with a search for lower electronic states, 4 runs (69 to 102 atoms): 38 to 78 s each on one H100.", "ωB97M-V single point in our DFT code, with a search for lower electronic states, 3 runs (69 to 72 atoms): 124 to 126 s each on one H200.", "anneals by molecular dynamics, and relaxations with a learned potential, and not DFT, 4 runs (69 to 102 atoms): 33 to 108 s each on one shared H100.", "ωB97M-V single point in our DFT code, with a search for lower electronic states, 2 runs (87 to 102 atoms): 122 to 230 s each on one H100.", "search for a molecule's low forms with the learned potential OrbMol-v2, 4 runs (2 to 33 atoms): 9 to 234 s each on 8 vCPUs (AMD EPYC).", "r²SCAN+rVV10 relaxation of a molecule in our DFT code, with the learned potential OrbMol-v2 choosing the steps, 6 runs (2 to 33 atoms): 13 to 483 s each on 16 vCPUs (AMD EPYC, Intel Xeon).", "r²SCAN+rVV10 single point of a molecule in our DFT code, with a search for lower electronic states, 3 runs (2 to 17 atoms): 37 to 79 s each on 8 vCPUs (AMD EPYC).", "rev-vdW-DF2 single point of a molecule in our DFT code, with a search for lower electronic states, 3 runs (2 to 17 atoms): 21 to 40 s each on 8 vCPUs (AMD EPYC).", "RPBE single point of a molecule in our DFT code, with a search for lower electronic states, 3 runs (2 to 17 atoms): 9 to 25 s each on 8 vCPUs (AMD EPYC).", "HSE06-D3(BJ) single point of a molecule in our DFT code, with a search for lower electronic states, 2 runs (3 to 17 atoms): 17 s each on one H200.", "ωB97M-V single point of a molecule in our DFT code, with a search for lower electronic states, 2 runs (3 to 17 atoms): 19 to 27 s each on one H200.", "HSE06-D3(BJ) single point of a molecule in our DFT code, with a search for lower electronic states (2 atoms): 17 s on 8 vCPUs (AMD EPYC).", "ωB97M-V single point of a molecule in our DFT code, with a search for lower electronic states (2 atoms): 60 s on 8 vCPUs (AMD EPYC).", "r²SCAN+rVV10 single point of a molecule in our DFT code, with a search for lower electronic states, 3 runs (33 atoms): 119 to 139 s each on 16 vCPUs (AMD EPYC).", "rev-vdW-DF2 single point of a molecule in our DFT code, with a search for lower electronic states (33 atoms): 58 s on 16 vCPUs (AMD EPYC).", "RPBE single point of a molecule in our DFT code, with a search for lower electronic states (33 atoms): 52 s on 16 vCPUs (AMD EPYC).", "HSE06-D3(BJ) single point of a molecule in our DFT code, with a search for lower electronic states (33 atoms): 19 s on one H100.", "ωB97M-V single point of a molecule in our DFT code, with a search for lower electronic states (33 atoms): 50 s on one H100.", "HSE06-D3(BJ) single point in our DFT code, with a search for lower electronic states (69 atoms): 52 s on one H200.", "r²SCAN+rVV10 single point of the bulk crystal in our DFT code, with a search for lower electronic states (3 atoms): 8 s on 16 vCPUs (AMD EPYC).", "rev-vdW-DF2 single point of the bulk crystal in our DFT code, with a search for lower electronic states (3 atoms): 6 s on 16 vCPUs (AMD EPYC).", "RPBE single point of the bulk crystal in our DFT code, with a search for lower electronic states (3 atoms): 6 s on 16 vCPUs (AMD EPYC).", "HSE06-D3(BJ) single point of the bulk crystal in our DFT code, with a search for lower electronic states (3 atoms): 100 s on 16 vCPUs (AMD EPYC).", "ωB97M-V single point of the bulk crystal in our DFT code, with a search for lower electronic states (3 atoms): 30 s on one H200."]}